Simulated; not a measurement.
{"formula": "RhIr2Sn4", "space_group": "R-3m", "property": "Bader charges", "method": {"name": "r²SCAN, with Bader's analysis of the density", "program": "our DFT code", "known_error": "In our tests on over 100 crystals, our DFT code's and VASP's mean charges of an element differed by 0.01 e in the median, and by about 0.3 e at most, in perchlorates, where our DFT code's match a calculation with all the electrons."}, "notes": ["Sites are numbered by element in the order of the structure's list, and are given only where an element's atoms differ by 0.05 e or more.", "A Bader charge is not an oxidation state: in a salt it's usually smaller, and in an alloy it also counts how the atoms share the space.", "Our own script averages the atoms' charges, and gives any maximum of the density on a bond between two like atoms of a non-metal or metalloid to those atoms.", "Electrons between the atoms, as in an electride, count as an atom's unless the density has a maximum there.", "The values leave out spin–orbit coupling."], "structure": {"cell": {"a": 4.155, "c": 28.461}, "sites": [["Rh", "3a", 0, 0, 0], ["Ir", "6c", 0, 0, 0.097], ["Sn", "6c", 0, 0, 0.1985], ["Sn", "6c", 0, 0, 0.3793]], "relaxed_in": "r²SCAN", "starting_structure": "a calculated one from the Alexandria database"}, "values": {"mean_charges_e": {"Rh": -0.62, "Ir": -1.17, "Sn": 0.74}, "charges_of_unlike_sites_e": {"Sn1": 0.77, "Sn2": 0.71}, "mean_basin_volumes_Å3": {"Rh": 19.4, "Ir": 23.1, "Sn": 19.1}}, "ground_state": {"method": "r²SCAN", "program": "our DFT code", "energy_above_hull_meV_per_atom": 43, "magnetic_order": "none"}, "run_times": {"this_property": ["Our DFT code, r²SCAN single point with Bader charges (7 atoms, 722 k-points): 36 s on 4 vCPUs (Intel Xeon)."]}}